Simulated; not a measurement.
{"formula": "DyTiO3Cl", "space_group": "C2/m", "property": "electric field gradients and quadrupole couplings", "method": {"name": "r²SCAN", "program": "our DFT code", "known_error": "In our tests on 74 crystals, 83 quadrupole couplings of various elements lay typically 10% from the measured ones, and within 25% four times in five, though small ones can be far off."}, "notes": ["The gradients are for atoms at rest. Vzz is the tensor's principal value of largest size. A coupling is the size of eQVzz/h, for the isotope's tabulated quadrupole moment Q (Stone, IAEA, INDC(NDS)-0833, 2021). A site's number counts its element's sites in the structure's order.", "Any hyperfine field from the 4f moments of Dy is left out.", "The remaining notes are on the crystal's structure and ground state.", "Dy is calculated as trivalent, with its 4f electrons held in the core, so their moment and levels are left out. Its PAW file is pslibrary's, regenerated with an added f projector that was set by agreement with VASP.", "The gap in r²SCAN is usually too narrow, but the 4f levels that are left out, above all Pr's and Tb's, can really lie inside a wide gap, and make the real one narrower still."], "structure": {"cell": {"a": 9.758, "b": 3.886, "c": 9.818, "beta": 106.74}, "sites": [["Dy", "4i", 0.222, 0, 0.2043], ["Ti", "4i", 0.3811, 0, 0.57], ["O", "4i", 0.1684, 0, 0.4351], ["O", "4i", 0.3502, 0, 0.7483], ["O", "4i", 0.4222, 0, 0.3757], ["Cl", "4i", 0.113, 0, 0.9041]], "relaxed_in": "r²SCAN", "starting_structure": "a calculated one from the Materials Project"}, "values": {"sites": {"Dy": {"Vzz_1e21_V_per_m2": null}, "Ti": {"Vzz_1e21_V_per_m2": 3.41, "asymmetry": 0.71, "isotope": "49Ti", "quadrupole_coupling_size_MHz": 20.4, "highest_NQR_line_MHz": 4.14}, "O1": {"Vzz_1e21_V_per_m2": 2.43, "asymmetry": 0.65, "isotope": "17O", "quadrupole_coupling_size_MHz": 1.5, "highest_NQR_line_MHz": 0.421}, "O2": {"Vzz_1e21_V_per_m2": 0.94, "asymmetry": 0.57, "isotope": "17O", "quadrupole_coupling_size_MHz": 0.581, "highest_NQR_line_MHz": 0.165}, "O3": {"Vzz_1e21_V_per_m2": -0.74, "asymmetry": 0.17, "isotope": "17O", "quadrupole_coupling_size_MHz": 0.459, "highest_NQR_line_MHz": 0.137}, "Cl": {"Vzz_1e21_V_per_m2": 0.92, "asymmetry": 0.79, "Vzz_axis": "at 39° to its shortest bond (to Dy)", "isotope": "35Cl", "quadrupole_coupling_size_MHz": 1.82, "highest_NQR_line_MHz": 0.998}}}, "ground_state": {"method": "r²SCAN", "program": "our DFT code", "energy_above_hull_meV_per_atom": 0, "magnetic_order_without_4f_moments": "none"}, "notes_on_the_results": {"notes": ["In 10²¹ V/m², Vzz comes out as −21.1 (asymmetry 0.59) at Dy. That isn't given as a value, since the 4f electrons are frozen as a round shell, which leaves out their own gradient.", "By Löwdin's projections, Cl's p orbital along the axis of Vzz holds 1.81 electrons, and the two across it 1.84 each on average. These counts move charge from anions to cations, so they compare only between sites with like neighbours, and to about 0.03 electron. In our tests an imbalance of under 0.2 electron followed the gradient poorly."]}, "run_times": {"this_property": ["Our DFT code, r²SCAN single point with electric field gradients (12 atoms, 240 k-points): 14 s on 4 vCPUs (AMD EPYC).", "Our DFT code, r²SCAN single point (12 atoms, 240 k-points): 28 s on 4 vCPUs (AMD EPYC).", "Together these used 2.8 vCPU-minutes."]}}